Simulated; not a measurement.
{"material": "amorphous SiO₂/largely crystalline HfO₂ with an oxide layer of 75% Sr and 25% Nd", "family": "dipole layers between amorphous silica and largely crystalline hafnia", "design": {"dopant": "Nd", "codopant": "Sr", "share": 75}, "added_cations_1e14_per_cm2": {"Nd": 1.81, "Sr": 5.44}, "method": "Learned potentials made this structure. NEP89 quenched the two films, and PET-MAD relaxed them, and then, with every mass set to 25 u, melted the middle of the stack at 5000 K, held it at 3200 K for 4.5 ps, cooled it to 1400 K in 9 ps and then to 100 K, and relaxed it. r²SCAN in our DFT code at 500 eV (PAW, Γ point, dipole correction) then relaxed it for up to 12 steps, towards 0.12 eV/Å. Atoms tagged 0 stayed where the potentials put them, and those tagged 2 moved as one body. The undoped stacks' and crystalline oxides' values were calculated beforehand in our DFT code, with the same PAW files. A threshold shift is the vacuum step of a blank, which is the same stack with a layer of HfO₂, less this stack's. The learned potential is poor for open 4f shells, so it melted La in place of Nd, and only the DFT relaxation tells the two apart. There Nd is trivalent, with its 4f electrons held in the core, so their levels are left out of the gap.", "check_against_measurements": "This method missed its check: for six elements, differences between mean shifts were 0.32 V off, where 0.25 was allowed and predicting no change gives 0.44. That supports a large change's direction, and not its size. The other quantities are unchecked. No measured shift was compared for Nd. Measured with Sr alone, in other stacks: the most negative of five caps of unknown dose (Kirsch et al., Applied Physics Letters, 2008), whose shifts were 0.25 to 0.6 V in size (Sivasubramani et al., VLSI Symposium 2007).", "limits": "There is no silicon channel, gate metal or fixed charge, and the layer was put at the interface by hand. The potentials have no explicit long-range electrostatics. PET-MAD's energies favour large dipoles more than r²SCAN's do, so it probably exaggerates differences between layers. The slab's free faces can set its gap. The melt's height is fixed by an assumed volume for each oxide, which the added thickness mostly repeats.", "note": "This is one small glass. Its step scatters from glass to glass by 0.6 to 1.2 V, depending on the layer, so only the mean of many is a prediction. A state's shares are as our DFT code divides it among the atoms, and another division would give other shares.", "caution": "Some of these results are doubtful; see the notes after them.", "zero_of_the_shifts": "The blank only adds HfO₂ to HfO₂, which should shift nothing, yet its vacuum step lies 0.26 ± 0.05 V from that of the stack with no layer, for an unknown cause. So the zero of these shifts is unsure by about that much, and those from the blank were mostly more negative than the measured ones.", "threshold_shift_of_all_cells_V": {"mean": -0.955, "standard_error": 0.083, "cells": 128, "mean_from_the_stack_with_no_layer": -0.69}, "r2SCAN": {"vacuum_step_hafnia_less_silica_eV": -0.8, "slab_gap_eV": 3.858, "highest_filled_state_shares": {"O": 0.94, "Si": 0.04, "Hf": 0.0, "Nd": 0.0, "Sr": 0.02}, "lowest_empty_state_shares": {"O": 0.44, "Si": 0.0, "Hf": 0.54, "Nd": 0.02, "Sr": 0.0}, "threshold_shift_V": -0.595, "largest_force_left_eV_per_angstrom": 0.092, "dopants": {"Nd": {"effective_coordination_number": 5.94, "oxygen_bond_angstrom": 2.372, "share_of_its_oxygens_on_Si": 0.17, "share_of_its_oxygens_on_Hf": 0.83}, "Sr": {"effective_coordination_number": 5.35, "oxygen_bond_angstrom": 2.528, "share_of_its_oxygens_on_Si": 0.55, "share_of_its_oxygens_on_Hf": 0.71}}, "Si_O_Si_bridges": 39, "oxygens_on_one_Si": 18, "O_O_bonds": 0}, "structure_from_the_learned_potentials": {"cell_angstrom": [10.5, 10.5, 29.0], "elements": "O O Si O Si O O O O O Si Si O O O O O O O Si O O Si O O O O O Si O O O O Si O Si O Si O O Si O O O Si O O O Si O Si Si Si Si Si O O O O O O O O O Si Si Si Si O Si O Si O O O Hf O O O O O O O Hf Hf O O O O O Hf Hf O O O O O O Hf Hf O O Hf O Hf O O Hf Hf O Hf Hf O O Hf O Hf O O Hf O O O O O O Hf O Hf O O Hf O O O Hf O Hf Hf O O Hf Hf O O Nd O Sr Sr O Sr O Sr O O Sr O O O Nd Sr", "tags": "11101100100001111100010011001010101110101001101101000000001100000111111121221212111222211121221111211111122112211222122221212222112211121122211211111111111111111", "positions_angstrom": [[0.405, 2.482, 12.676], [10.007, 4.252, 9.019], [2.213, 0.594, 9.493], [2.556, 7.418, 8.689], [10.415, 1.492, 11.452], [6.385, 7.116, 12.019], [2.048, 0.667, 7.862], [3.734, 3.728, 5.928], [1.709, 9.562, 9.819], [0.396, 8.59, 7.644], [4.088, 7.032, 8.338], [5.14, 9.681, 6.809], [4.251, 5.845, 7.251], [4.458, 2.93, 11.823], [5.053, 0.412, 12.289], [9.784, 5.293, 11.267], [0.443, 7.434, 10.182], [1.226, 6.471, 12.429], [7.866, 5.01, 7.539], [4.957, 4.532, 6.613], [5.914, 10.472, 8.011], [8.18, 10.499, 9.401], [1.022, 4.642, 8.502], [4.654, 8.32, 7.549], [6.331, 1.661, 10.346], [6.379, 8.8, 10.117], [7.579, 8.41, 7.84], [7.849, 2.363, 8.279], [8.987, 10.481, 13.482], [9.134, 9.117, 5.767], [10.185, 0.036, 12.234], [1.551, 3.405, 7.59], [7.507, 4.265, 9.919], [1.189, 8.236, 8.992], [7.374, 6.588, 16.655], [0.741, 6.004, 10.987], [5.087, 1.992, 17.271], [7.139, 3.821, 8.359], [9.422, 4.204, 14.05], [9.204, 5.132, 5.396], [10.011, 2.706, 14.109], [6.347, 9.361, 5.734], [3.873, 10.435, 6.136], [1.693, 5.15, 9.915], [5.442, 7.618, 10.806], [7.524, 7.031, 5.653], [8.654, 6.88, 13.682], [1.099, 1.462, 10.344], [2.306, 0.413, 6.278], [3.676, 0.978, 10.06], [7.704, 5.474, 5.991], [7.001, 9.549, 8.834], [0.225, 5.644, 5.784], [2.143, 3.384, 6.048], [7.676, 8.526, 6.214], [5.615, 3.677, 7.83], [6.231, 4.824, 5.584], [2.024, 1.841, 5.545], [4.936, 6.615, 9.641], [9.014, 1.975, 10.788], [0.423, 7.21, 5.328], [0.58, 5.734, 7.378], [1.295, 9.807, 5.612], [1.266, 4.502, 5.219], [0.193, 8.676, 6.053], [3.699, 2.469, 16.479], [8.901, 5.188, 9.82], [7.824, 1.572, 9.736], [8.488, 6.661, 9.553], [6.21, 5.555, 16.22], [8.826, 1.556, 13.936], [4.877, 1.553, 11.154], [9.245, 6.732, 21.946], [7.605, 0.818, 16.743], [7.495, 9.484, 23.72], [5.748, 8.195, 23.34], [3.883, 5.581, 20.182], [2.25, 4.212, 21.756], [1.108, 7.834, 18.097], [3.999, 1.802, 23.778], [6.791, 3.084, 18.828], [3.979, 9.066, 14.156], [4.236, 3.068, 19.703], [9.252, 2.953, 23.344], [0.497, 0.368, 22.246], [5.753, 4.203, 21.759], [0.501, 1.802, 23.773], [6.882, 4.176, 15.591], [2.475, 2.575, 17.61], [3.981, 7.932, 18.934], [9.246, 8.196, 23.338], [8.05, 10.136, 18.321], [3.992, 9.486, 23.714], [7.496, 7.044, 23.766], [1.152, 10.473, 16.804], [7.365, 8.434, 19.37], [9.17, 3.085, 17.456], [5.84, 10.161, 18.258], [7.497, 5.612, 22.24], [8.13, 7.936, 15.332], [8.993, 8.808, 17.121], [9.94, 6.76, 15.994], [7.32, 2.708, 16.88], [6.507, 8.969, 14.962], [2.27, 6.905, 19.381], [3.994, 7.046, 23.766], [3.997, 4.241, 23.712], [5.639, 4.708, 19.532], [0.463, 8.673, 16.377], [0.493, 9.487, 23.71], [3.996, 5.615, 22.24], [5.44, 1.459, 19.277], [7.308, 0.781, 20.074], [7.501, 1.8, 23.781], [3.998, 0.368, 22.252], [0.499, 4.242, 23.707], [0.061, 5.999, 14.265], [5.751, 9.454, 21.761], [2.248, 6.734, 21.942], [5.752, 2.95, 23.346], [2.25, 1.482, 21.958], [3.914, 3.849, 15.702], [5.747, 6.728, 21.95], [1.498, 7.734, 14.915], [2.245, 9.458, 21.756], [9.249, 4.207, 21.756], [2.25, 2.954, 23.342], [5.75, 1.479, 21.965], [5.576, 9.191, 13.109], [5.426, 5.255, 17.629], [9.248, 1.482, 21.96], [7.499, 0.365, 22.253], [9.7, 0.714, 18.671], [7.407, 5.419, 20.096], [4.243, 0.153, 20.172], [2.246, 8.198, 23.335], [0.794, 5.614, 20.115], [5.466, 8.9, 19.753], [0.496, 5.617, 22.234], [7.502, 4.24, 23.714], [9.241, 9.457, 21.76], [2.332, 3.863, 19.491], [0.509, 1.757, 17.359], [0.498, 7.046, 23.762], [4.25, 8.345, 11.577], [3.097, 5.989, 15.89], [9.578, 9.469, 14.619], [7.044, 4.975, 13.14], [4.487, 9.924, 16.242], [0.398, 2.318, 15.382], [2.85, 2.936, 13.608], [1.616, 4.875, 14.646], [2.173, 8.791, 12.746], [7.691, 9.878, 12.767], [0.74, 2.721, 19.358], [8.65, 8.07, 11.38], [2.428, 5.346, 18.119], [3.403, 1.346, 15.383], [5.316, 6.165, 15.038], [8.983, 2.808, 19.817], [9.026, 6.715, 18.621]]}, "structure_after_r2SCAN": {"cell_angstrom": [10.5, 10.5, 29.0], "elements": "O O Si O Si O O O O O Si Si O O O O O O O Si O O Si O O O O O Si O O O O Si O Si O Si O O Si O O O Si O O O Si O Si Si Si Si Si O O O O O O O O O Si Si Si Si O Si O Si O O O Hf O O O O O O O Hf Hf O O O O O Hf Hf O O O O O O Hf Hf O O Hf O Hf O O Hf Hf O Hf Hf O O Hf O Hf O O Hf O O O O O O Hf O Hf O O Hf O O O Hf O Hf Hf O O Hf Hf O O Nd O Sr Sr O Sr O Sr O O Sr O O O Nd Sr", "tags": "11101100100001111100010011001010101110101001101101000000001100000111111121221212111222211121221111211111122112211222122221212222112211121122211211111111111111111", "positions_angstrom": [[0.432, 2.507, 12.563], [9.999, 4.26, 9.006], [2.23, 0.569, 9.482], [2.556, 7.418, 8.689], [10.434, 1.502, 11.371], [6.324, 7.245, 12.046], [2.048, 0.667, 7.862], [3.734, 3.728, 5.928], [1.683, 9.555, 9.825], [0.396, 8.59, 7.644], [4.088, 7.032, 8.338], [5.14, 9.681, 6.809], [4.251, 5.845, 7.251], [4.527, 2.925, 11.69], [5.025, 0.397, 12.32], [9.814, 5.263, 11.258], [0.385, 7.396, 10.102], [1.231, 6.556, 12.362], [7.866, 5.01, 7.539], [4.957, 4.532, 6.613], [5.914, 10.472, 8.011], [8.218, 10.478, 9.36], [1.022, 4.642, 8.502], [4.654, 8.32, 7.549], [6.36, 1.552, 10.334], [6.376, 8.832, 10.115], [7.579, 8.41, 7.84], [7.849, 2.363, 8.279], [9.051, 10.492, 13.436], [9.134, 9.117, 5.767], [10.211, 0.054, 12.158], [1.551, 3.405, 7.59], [7.505, 4.229, 9.926], [1.189, 8.236, 8.992], [7.48, 6.474, 16.444], [0.742, 6.016, 10.954], [5.174, 1.934, 16.999], [7.139, 3.821, 8.359], [9.501, 4.193, 14.0], [9.204, 5.132, 5.396], [10.096, 2.704, 14.016], [6.347, 9.361, 5.734], [3.873, 10.435, 6.136], [1.704, 5.144, 9.906], [5.394, 7.687, 10.792], [7.524, 7.031, 5.653], [8.743, 6.874, 13.537], [1.12, 1.479, 10.276], [2.306, 0.413, 6.278], [3.695, 0.907, 10.056], [7.704, 5.474, 5.991], [7.001, 9.549, 8.834], [0.225, 5.644, 5.784], [2.143, 3.384, 6.048], [7.676, 8.526, 6.214], [5.615, 3.677, 7.83], [6.231, 4.824, 5.584], [2.024, 1.841, 5.545], [4.947, 6.634, 9.641], [9.028, 1.985, 10.737], [0.423, 7.21, 5.328], [0.58, 5.734, 7.378], [1.295, 9.807, 5.612], [1.266, 4.502, 5.219], [0.193, 8.676, 6.053], [3.805, 2.431, 16.201], [8.896, 5.16, 9.842], [7.84, 1.541, 9.71], [8.391, 6.616, 9.618], [6.306, 5.475, 15.964], [8.893, 1.566, 13.899], [4.903, 1.493, 11.133], [9.332, 6.636, 21.615], [7.742, 0.742, 16.514], [7.582, 9.389, 23.388], [5.835, 8.1, 23.009], [3.985, 5.552, 19.85], [2.336, 4.116, 21.425], [1.051, 7.875, 18.058], [4.086, 1.706, 23.447], [6.899, 3.02, 18.529], [4.022, 8.853, 14.158], [4.32, 3.022, 19.404], [9.338, 2.858, 23.013], [0.584, 0.272, 21.914], [5.84, 4.108, 21.428], [0.588, 1.706, 23.442], [6.966, 4.099, 15.336], [2.589, 2.568, 17.348], [4.004, 7.93, 18.501], [9.333, 8.101, 23.007], [8.12, 10.08, 18.094], [4.079, 9.391, 23.383], [7.583, 6.949, 23.435], [1.368, 10.403, 16.663], [7.408, 8.369, 19.121], [9.278, 2.994, 17.2], [5.922, 10.108, 17.976], [7.584, 5.517, 21.909], [8.19, 7.898, 15.197], [9.058, 8.741, 16.941], [10.028, 6.716, 15.886], [7.442, 2.62, 16.594], [6.552, 8.912, 14.936], [2.344, 6.881, 19.119], [4.081, 6.951, 23.435], [4.084, 4.146, 23.38], [5.731, 4.635, 19.22], [0.536, 8.64, 16.279], [0.58, 9.392, 23.379], [4.082, 5.52, 21.909], [5.522, 1.413, 18.993], [7.415, 0.763, 19.779], [7.588, 1.704, 23.45], [4.085, 0.272, 21.921], [0.586, 4.147, 23.376], [0.133, 5.955, 14.178], [5.838, 9.359, 21.43], [2.335, 6.639, 21.611], [5.838, 2.855, 23.015], [2.337, 1.387, 21.626], [4.025, 3.802, 15.42], [5.834, 6.633, 21.618], [1.636, 7.688, 14.911], [2.331, 9.362, 21.425], [9.336, 4.112, 21.425], [2.337, 2.858, 23.011], [5.837, 1.384, 21.633], [5.607, 9.149, 13.132], [5.451, 5.211, 17.333], [9.335, 1.387, 21.629], [7.586, 0.27, 21.922], [9.804, 0.643, 18.453], [7.502, 5.331, 19.78], [4.313, 0.081, 19.847], [2.333, 8.103, 23.004], [0.906, 5.512, 19.798], [5.509, 8.819, 19.417], [0.583, 5.522, 21.903], [7.588, 4.145, 23.383], [9.328, 9.362, 21.428], [2.41, 3.85, 19.149], [0.637, 1.694, 17.174], [0.584, 6.951, 23.431], [4.178, 8.423, 11.487], [3.269, 5.952, 15.625], [9.703, 9.455, 14.512], [7.061, 4.995, 12.952], [4.158, 9.823, 16.248], [0.557, 2.266, 15.21], [2.882, 2.924, 13.411], [1.723, 4.863, 14.438], [2.183, 8.851, 12.754], [7.73, 9.895, 12.768], [0.82, 2.691, 19.088], [8.672, 8.119, 11.345], [2.494, 5.39, 17.781], [3.446, 1.295, 15.139], [5.463, 6.099, 14.75], [9.052, 2.694, 19.525], [9.146, 6.643, 18.432]]}, "notes_on_the_results": {"known_limit": "Where our DFT code holds a lanthanide's 4f shell in the core, it uses pslibrary's PAW files with an added f projector. That projector was set by agreement with VASP, so a repeat in VASP isn't wholly independent. "}, "run_times": ["melt and quench of 2 cells with the learned potential PET-MAD, 64 runs (161 atoms): 1,930 to 5,712 s each on 4 vCPUs (AMD EPYC, Intel Xeon).", "r²SCAN relaxation in our DFT code, 128 runs (161 atoms): 146 to 1,354 s each on 16 vCPUs (AMD EPYC, Intel Xeon).", "HSE06 single point in our DFT code, 4 runs (161 atoms): 535 to 1,103 s each on 16 vCPUs (AMD EPYC, Intel Xeon)."]}